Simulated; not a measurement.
{"material": "GaN with Zn on 8.33% of the cation sites and Zr on 8.33% of the cation sites, as a (0001) film at +2% biaxial strain", "series": ["GaN with 4 X on cation sites and 4 Zr on cation sites, in a cell of 48 formula units, as a film at +2% strain: the element X changes", "GaN with 4 Zn on cation sites and 4 X on cation sites, in a cell of 48 formula units, as a film at +2% strain: the element X changes", "GaN with 4 Zn on cation sites and 4 Zr on cation sites, in a cell of 48 formula units, as a film: the strain changes", "GaN with n Zn on cation sites and n Zr on cation sites, in a cell of 48 formula units, as a film at +2% strain: the number n changes"], "method": "Plane-wave PAW DFT in our DFT code, with static nuclei, in a neutral periodic cell of 48 formula units, Ga40Zn4Zr4N48. Structures were searched with the learned potential PET-MAD, which also proposed the steps, and relaxed on r²SCAN+rVV10's forces at the k-point (¼, ¼, ¼). Values in r²SCAN, PBEsol and LDA are each relaxed again in that functional, on its own lattice, and HSE06's are single points on the r²SCAN+rVV10 structures. Energies, gaps and charges are taken on four k-points that include Γ, after a search for lower electronic states, which also tries spin in the main method, and in the others if the gap is narrow. A gap is between the last filled and the first empty level there, a defect's included. The smooth cutoff is centred at 570 eV, or 510 eV in HSE06. The film is a bulk cell with no surfaces, whose plane is held at this strain from the same composition's stress-free wurtzite phase (positive is tensile). Its height is free. The cations are in one fixed quasi-random arrangement. Coordinations are Hoppe's effective ones, with their weighted bond lengths. The dopants' and vacancies' sites aren't searched again in the reversed state, so it can differ in energy. Uniform reversal is a climbing elastic band on which the columns of atoms along c are held in step. The atoms are otherwise free. A barrier is its top over the starting state. That top wasn't tested for a second unstable direction, so a lower way may lie beside it. The polarisation is half the charge that a reversal moves along c, by Berry phases. Those phases, and the images' and the reversed state's energies, are at (¼, ¼, ¼). The steepest slope is the field along c at which the band's own path would run downhill throughout. Nothing is relaxed in a field, so it only estimates the intrinsic coercive field. Real films switch by nuclei and moving walls, at lower fields. The free path holds no atoms, and its barrier depends on the cell's size. It was searched with PET-MAD, on which its way between the saddles rests. The other methods have only the saddle that is highest in the main one.", "known_errors": ["The checks against measurements give mean differences, for r²SCAN+rVV10 unless another method is named. Our marks were set beforehand. A value's is in brackets, and changes between compositions or stresses have to be within 50% of their size, with 80% going the right way.", "The polarisation, against the remanent one of AlScN, AlBN, AlYN, AlGdN, GaScN and ZnMgO films: 7% off on 15 values (mark 10%); the changes are 37% off; 6 of 6 go the right way. This met our marks.", "The steepest slope of a uniform reversal's energy against its polarisation, in stress-free cells, against alloy films' coercive fields: 4.0 times as large on 9 values (mark 50%). This missed our marks. In clamped AlScN it's 6 times. Films switch by nuclei and moving walls.", "That slope's relative changes, against those of coercive fields: the changes are 39% off; 12 of 14 go the right way. This met our marks.", "Barriers have no measured values. Other dopants weren't checked, nor the effects of vacancies.", "VASP's r²SCAN+rVV10 differs by 1% on 6 barriers (of 228 meV per formula unit on average).", "In undoped crystals, on 24 barriers (of 409 meV per formula unit on average), the differences from the RPA are 3% for r²SCAN+rVV10, 4% for r²SCAN, 8% for PBEsol, 4% for LDA and 2% for HSE06.", "The free path is searched twice, the second time harder, and the lower sound one is kept. ", "Our DFT code warns that the Berry phases' mesh is coarse, but 2×2×4 k-points changed 7 polarisations by 0.2% at most.", "Another quasi-random arrangement of the dopants changed 12 uniform barriers by 4% on average, and 19 meV per formula unit at most."], "starting_state": {"r²SCAN+rVV10": {"a_A": 3.288, "c_A": 5.127, "c_over_a": 1.559, "mean_u": 0.3861, "least_and_most_buckling_of_a_column_A": [0.4, 0.64], "volume_per_cation_site_A3": 24.0, "by_element": {"Ga": {"coordination": 4.0, "bond_A": 1.967, "bader_charge_e": 1.65}, "Zn": {"coordination": 4.0, "bond_A": 2.059, "bader_charge_e": 1.11}, "Zr": {"coordination": 4.0, "bond_A": 2.076, "bader_charge_e": 2.31}, "N": {"coordination": 3.9, "bond_A": 1.982, "bader_charge_e": -1.66}}, "mean_stress_in_the_plane_GPa": 7.4}, "gap_eV": {"r²SCAN+rVV10": 1.87, "HSE06": 2.74}}, "uniform_reversal": {"by the layered hexagonal structure": {"motion": "Each buckled layer flattens, and buckles the other way.", "barrier_meV_per_formula_unit": {"r²SCAN+rVV10": 357.2, "r²SCAN": 359.0, "PBEsol": 337.9, "LDA": 353.3, "HSE06": 363.3}, "polarisation_uC_per_cm2": {"r²SCAN+rVV10": 118.3, "r²SCAN": 118.1, "PBEsol": 118.1, "LDA": 120.1}, "steepest_slope_as_a_field_there_and_back_MV_per_cm": {"r²SCAN+rVV10": [29.8, 30.0], "r²SCAN": [30.0, 30.1], "PBEsol": [28.2, 28.4], "LDA": [29.8, 30.1]}, "reversed_state's_energy_meV_per_formula_unit": {"r²SCAN+rVV10": -1.7, "r²SCAN": -1.4, "PBEsol": -2.1, "LDA": -2.8}, "r²SCAN+rVV10": {"anions'_mean_travel_against_the_cations_A": 1.161, "effective_charge_of_an_anion_over_that_travel_e": -3.05, "images": {"charge_switched_uC_per_cm2": [0.0, 7.3, 21.0, 38.1, 57.5, 83.6, 118.1, 152.7, 179.7, 199.8, 216.2, 229.3, 236.5], "energy_meV_per_formula_unit": [0.0, 14.7, 61.3, 132.7, 217.8, 309.7, 357.4, 309.2, 213.3, 124.4, 56.1, 12.2, -1.7], "largest_force_left_eV_per_A": 0.03}}, "top": {"r²SCAN+rVV10": {"a_A": 3.288, "c_A": 4.851, "c_over_a": 1.475, "mean_u": 0.4991, "least_and_most_buckling_of_a_column_A": [0.0, 0.04], "volume_per_cation_site_A3": 22.71, "by_element": {"Ga": {"coordination": 3.3, "bond_A": 1.903, "bader_charge_e": 1.69}, "Zn": {"coordination": 3.1, "bond_A": 1.962, "bader_charge_e": 1.13}, "Zr": {"coordination": 4.1, "bond_A": 2.06, "bader_charge_e": 2.32}, "N": {"coordination": 3.3, "bond_A": 1.918, "bader_charge_e": -1.7}}, "mean_stress_in_the_plane_GPa": -7.2}, "gap_eV": {"r²SCAN+rVV10": 1.8, "HSE06": 2.6}}}}, "lowest_free_path_found": {"search": "PET-MAD relaxed 10 paths, towards 1 reversed state. The one that was kept, by its r²SCAN+rVV10 top, began as the route by the layered hexagonal structure, taken by single columns. It has 18 high summits in PET-MAD, of which r²SCAN+rVV10 refined 1.", "barrier_meV_per_formula_unit": {"r²SCAN+rVV10": 94.3, "r²SCAN": 90.3, "PBEsol": 88.7, "LDA": 93.8, "HSE06": 89.5}, "r²SCAN+rVV10": {"barrier_eV_per_cell": 4.53, "barrier_over_the_lowest_uniform_one": 0.26, "columns_at_the_top": {"under a fifth of the way": 9, "on their way": 2, "over four fifths of the way": 13}}, "top": {"r²SCAN+rVV10": {"a_A": 3.288, "c_A": 5.168, "c_over_a": 1.572, "mean_u": 0.5188, "least_and_most_buckling_of_a_column_A": [-0.64, 0.66], "volume_per_cation_site_A3": 24.19, "by_element": {"Ga": {"coordination": 3.9, "bond_A": 1.958, "bader_charge_e": 1.66}, "Zn": {"coordination": 3.7, "bond_A": 2.035, "bader_charge_e": 1.1}, "Zr": {"coordination": 4.1, "bond_A": 2.086, "bader_charge_e": 2.32}, "N": {"coordination": 3.9, "bond_A": 1.974, "bader_charge_e": -1.67}}, "mean_stress_in_the_plane_GPa": 5.2}, "gap_eV": {"r²SCAN+rVV10": 1.7, "HSE06": 2.55}}}, "changes": {"from": "GaN with Zn on 8.33% of the cation sites and Zr on 8.33% of the cation sites, as a (0001) film at 0% biaxial strain", "the barrier to uniform reversal by the layered hexagonal structure, in meV per formula unit": {"r²SCAN+rVV10": -89.6, "r²SCAN": -82.7, "PBEsol": -85.6, "LDA": -92.0, "HSE06": -84.5, "methods_agree_on_the_sign": "yes"}, "the barrier on the lowest free path found, in meV per formula unit": {"r²SCAN+rVV10": -9.1, "r²SCAN": -7.2, "PBEsol": -7.8, "LDA": -9.7, "HSE06": -5.2, "methods_agree_on_the_sign": "yes"}, "the polarisation that reverses by the layered hexagonal structure, in μC/cm²": {"r²SCAN+rVV10": -8.4, "r²SCAN": -8.2, "PBEsol": -8.5, "LDA": -8.8, "methods_agree_on_the_sign": "yes"}}, "r²SCAN+rVV10_structure_at_the_top_by_the_layered_hexagonal_structure": {"cell_A": [[9.864, 0.0, 0.0], [0.0, 11.39, 0.0], [0.0, 0.0, 9.703]], "fractional_positions": {"Ga": "0.0038 0.9987 0.9697; 0.1686 0.2461 0.9691; 0.0011 0.1631 0.2190; 0.1674 0.4116 0.2134; 0.9951 0.9982 0.4738; 0.1616 0.2455 0.4740; 0.9999 0.1655 0.7240; 0.1646 0.4119 0.7305; 0.0020 0.5017 0.9636; 0.1673 0.7545 0.9498; 0.0044 0.6724 0.2198; 0.1667 0.9240 0.2333; 0.9976 0.5007 0.4804; 0.1646 0.7542 0.4917; 0.9998 0.6670 0.7232; 0.1665 0.9224 0.7108; 0.3319 0.0008 0.9687; 0.4968 0.2486 0.9587; 0.3328 0.1671 0.2323; 0.4964 0.4050 0.2151; 0.5060 0.2452 0.4836; 0.3327 0.1640 0.7106; 0.3342 0.4991 0.9613; 0.4979 0.7529 0.9487; 0.4980 0.9290 0.2216; 0.5013 0.7562 0.4938; 0.5010 0.9227 0.7219; 0.8337 0.2486 0.9617; 0.6636 0.1609 0.2078; 0.6697 0.9989 0.4739; 0.8311 0.2457 0.4813; 0.6663 0.1626 0.7340; 0.8353 0.4157 0.7231; 0.6642 0.4994 0.9536; 0.8364 0.7507 0.9628; 0.8350 0.9221 0.2083; 0.6686 0.4985 0.4907; 0.8357 0.7526 0.4812; 0.6701 0.6690 0.7226; 0.8327 0.9196 0.7349", "Zn": "0.3349 0.0011 0.4733; 0.5008 0.4122 0.7298; 0.3326 0.6677 0.7235; 0.6645 0.9985 0.9702", "Zr": "0.3283 0.6700 0.2179; 0.3342 0.4952 0.4886; 0.8353 0.4131 0.2208; 0.6667 0.6718 0.2216", "N": "0.0007 0.0015 0.2195; 0.1635 0.2483 0.2215; 0.9963 0.1641 0.4748; 0.1542 0.4107 0.4726; 0.9983 0.0011 0.7236; 0.1655 0.2479 0.7211; 0.0000 0.1667 0.9679; 0.1674 0.4155 0.9693; 0.0119 0.5077 0.2185; 0.1589 0.7610 0.2224; 0.9998 0.6654 0.4772; 0.1612 0.9178 0.4742; 0.9996 0.4990 0.7250; 0.1626 0.7541 0.7189; 0.0028 0.6666 0.9653; 0.1666 0.9163 0.9697; 0.3305 0.0040 0.2079; 0.5004 0.2430 0.2202; 0.3328 0.1738 0.4718; 0.5122 0.4107 0.4631; 0.3319 0.0004 0.7338; 0.5005 0.2432 0.7217; 0.3327 0.1678 0.9709; 0.4988 0.4172 0.9791; 0.3325 0.4892 0.2302; 0.4980 0.7659 0.2210; 0.3339 0.6747 0.4572; 0.5040 0.9172 0.4784; 0.3280 0.4970 0.7115; 0.5058 0.7512 0.7214; 0.3322 0.6652 0.9830; 0.4955 0.9146 0.9646; 0.6684 0.9990 0.2343; 0.8328 0.2386 0.2178; 0.6695 0.1650 0.4731; 0.8336 0.4152 0.4631; 0.6702 0.9998 0.7093; 0.8332 0.2516 0.7250; 0.6665 0.1713 0.9681; 0.8339 0.4183 0.9809; 0.6555 0.4944 0.2201; 0.8439 0.7562 0.2191; 0.6674 0.6655 0.4642; 0.8341 0.9141 0.4705; 0.6732 0.5031 0.7238; 0.8340 0.7512 0.7246; 0.6659 0.6667 0.9794; 0.8382 0.9149 0.9721"}}, "run_times": ["one route's r²SCAN+rVV10 relaxations and elastic bands in our DFT code, with starts and steps from PET-MAD (96 atoms): 984 s on 8 vCPUs (AMD EPYC 9755).", "a search for paths with PET-MAD, and its r²SCAN+rVV10 saddles in our DFT code, 2 runs (96 atoms): 2,776 to 5,623 s each on 16 vCPUs (AMD EPYC 9755, Intel Xeon 6975P-C).", "r²SCAN+rVV10 single points in our DFT code, with a search for lower electronic states and Bader charges (96 atoms): 592 s on 8 vCPUs (AMD EPYC 9755).", "the phases, bands and saddle relaxed again in r²SCAN, in our DFT code, with steps from PET-MAD (96 atoms): 721 s on 8 vCPUs (AMD EPYC 9755).", "r²SCAN single points in our DFT code, with a search for lower electronic states (96 atoms): 292 s on 8 vCPUs (AMD EPYC 9755).", "the phases, bands and saddle relaxed again in PBEsol, in our DFT code, with steps from PET-MAD (96 atoms): 440 s on 8 vCPUs (AMD EPYC 9755).", "PBEsol single points in our DFT code, with a search for lower electronic states (96 atoms): 84 s on 8 vCPUs (AMD EPYC 9755).", "the phases, bands and saddle relaxed again in LDA, in our DFT code, with steps from PET-MAD (96 atoms): 379 s on 8 vCPUs (AMD EPYC 9755).", "LDA single points in our DFT code, with a search for lower electronic states (96 atoms): 65 s on 8 vCPUs (AMD EPYC 9755).", "HSE06 single points in our DFT code, with a search for lower electronic states (96 atoms): 50 s on one H100.", "r²SCAN+rVV10 single points in our DFT code, with a search for lower electronic states and Berry phases (96 atoms): 643 s on 8 vCPUs (AMD EPYC 9755).", "r²SCAN single points in our DFT code, with a search for lower electronic states and Berry phases (96 atoms): 568 s on 8 vCPUs (AMD EPYC 9755).", "PBEsol single points in our DFT code, with a search for lower electronic states and Berry phases (96 atoms): 184 s on 8 vCPUs (AMD EPYC 9755).", "LDA single points in our DFT code, with a search for lower electronic states and Berry phases (96 atoms): 149 s on 8 vCPUs (Intel Xeon 6975P-C)."]}